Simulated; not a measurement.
{"formula": "K4PbF6", "space_group": "R-3c", "property": "refractive index and optical absorption", "method": {"name": "r²SCAN with spin–orbit coupling, by independent particles, with the shift that would give HSE06's gap without the coupling, and without excitons, local fields or phonons", "program": "dft", "known_error": "In our tests it missed 15 measured gaps of compounds of Tl, Pb or Bi by 0.4 eV on average, mostly too low, and eight refractive indices were 4% too high."}, "notes": ["Each transition is smeared by 0.1 eV, which limits how well an onset is placed.", "In our tests on five halides of Tl or Pb, HSE06's gap with the coupling was 0.4 to 1.0 eV narrower than the measured one.", "The remaining notes are on the crystal's structure and ground state.", "Without spin–orbit coupling, the gap in r²SCAN of a halide of Tl or Pb is typically about 10% too narrow.", "With spin–orbit coupling a gap in r²SCAN is usually too narrow, so it needn't be nearer the real one than the gap without."], "values": {"refractive_index_at_long_wavelengths": 1.53, "electronic_permittivity": 2.33, "refractive_index_at_589_nm": 1.54, "refractive_index_at_589_nm_by_polarisation": {"across c": 1.54, "along c": 1.55}, "birefringence_at_long_wavelengths": 0.011, "birefringence_at_589_nm": 0.011, "abbe_number": 38, "onset_of_direct_absorption_at_1_per_μm_eV": 5.54, "onset_above_band_gap_eV": 0.01, "onset_of_direct_absorption_at_10_per_μm_eV": 5.54, "direct_absorption_at_589_nm_per_μm": 0, "efficiency_of_an_ideal_solar_cell_0.5_μm_thick_by_direct_absorption_percent": 0.0}, "structure": {"cell": {"a": 10.589, "c": 13.118}, "sites": [["K", "6a", 0, 0, 0.25], ["K", "18e", 0.3578, 0, 0.25], ["Pb", "6b", 0, 0, 0], ["F", "36f", 0.0301, 0.1955, 0.3897]], "relaxed_in": "r²SCAN", "starting_structure": "a calculated one from the Materials Cloud three-dimensional crystals database, as copied in the data set Massive Atomic Diversity"}, "ground_state": {"method": "r²SCAN", "program": "dft", "energy_above_hull_meV_per_atom": 57, "magnetic_order": "none"}, "notes_on_the_results": {"notes": ["Every transition is moved up by 0.85 eV, which without the coupling would make the least direct gap 6.21 eV, as in HSE06. The coupling narrows r²SCAN's least direct gap by 0.66 eV, to 4.69 eV, which the shift makes 5.54 eV. It narrows r²SCAN's band gap by 0.61 eV, and the same change turns the 6.15 eV in HSE06 into 5.54 eV.", "Up to 13 eV, the mean ε₂, smoothed, has 5 peaks, of which the lowest in energy and the most prominent are 3.0 at 5.7 eV, 2.2 at 6.8 eV, 2.6 at 7.9 eV and 1.9 at 9.0 eV.", "Without the coupling, by the same functional and shift, absorption would reach 1 per μm at 6.21 eV, which is 0.06 eV above its band gap of 6.15 eV; the index at 589 nm would be 1.53; the Abbe number would be 43.3; a film's efficiency would be 0.0%."]}, "run_times": {"this_property": ["HSE06 single point with band energies (22 atoms, 3×3×3 k-mesh, bands at 3 k-points): 33 s on 16 vCPUs (AMD EPYC).", "r²SCAN+SOC single point with band energies (22 atoms, 3×3×3 k-mesh, with a search for the band edges over many further k-points): 17 s on 16 vCPUs (AMD EPYC).", "r²SCAN+SOC single point with independent-particle optics (22 atoms, 54 k-points, 1,458-point k-mesh for the optics, 166 empty bands): 36 min on 32 vCPUs (AMD EPYC).", "r²SCAN single point with independent-particle optics (22 atoms, 54 k-points, 1,458-point k-mesh for the optics, 83 empty bands): 3.0 min on 16 vCPUs (AMD EPYC).", "r²SCAN single point with independent-particle optics (22 atoms, 54 k-points, 83 empty bands): 26 min on 4 vCPUs (AMD EPYC).", "Together these used 22 vCPU-hours."]}}